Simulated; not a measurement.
{"material": "amorphous Ba₀.₆Al₀.₄O₁.₂ on GaN", "family": "amorphous insulators on GaN and silicon carbide", "design": {"channel": "GaN", "host": "Ba", "guest": "Al", "share": 0.4, "nitrogen": 0}, "what": "one periodic stack of amorphous Ba₀.₆Al₀.₄O₁.₂ and GaN(0001), with two interfaces", "formula": "Al20Ba30Ga120H18N120O69", "method": "Quenched from the melt with the learned potential PET-MAD, and partly relaxed in r²SCAN with the channel's inner planes held. The barriers use this stack's line-up, HSE06 edges for the channel, and dielectric-dependent PBE0 edges for the vibrating glass. The channel is two mirrored halves, whose backs are capped with hydrogen and face each other across a gap.", "check_against_measurements": {"summary": "Barriers for holes were compared with 18 photoemission values from three groups, mostly of simple oxides on GaN. A change of insulator within one group's values was 0.63 eV off, against 1.03 eV for predicting no change, but among the metal oxides alone it was hardly better than predicting no change. Barriers for electrons failed the same check (1.6 eV off, no better than no change), and oxynitrides, the interface's own dipole and the other properties are unchecked.", "properties": {"barrier for holes": {"bar": "missed, with an error in a change of 0.63 eV, where 0.5 was allowed and predicting no change gives 1.03", "least_change_taken_as_resolved": "0.65 eV"}}, "failed": {"barrier for electrons": "an error in a change of 1.63 eV, against a bar of 0.50 and 1.60 for predicting no change"}}, "caveats": ["The hybrid's gaps of these glasses can miss those of real films by about 2 eV either way. Silica's is 9.9 eV against a measured 8.9 (Afanas'ev and Stesmans, 2000), and MgO's barriers on GaN are 2.3 eV for holes and 0.1 for electrons, against a measured 1.2 and 2.8 (Supardan and colleagues, 2019)."], "caution": "Some of these results are doubtful; see the notes after them.", "quench_ps": 13.8, "barriers_ev": {"electrons": 2.435, "holes": -0.228}, "r2scan_gap_at_one_k_point_ev": 1.155, "largest_force_left_ev_angstrom": 0.173, "structure_from_learned_potential": {"lattice_angstrom": [[9.567, 5.524, 0.0], [-9.567, 5.524, 0.0], [0.0, 0.0, 50.638]], "sites_fractional": [["Ga", 0.003, 0.5075, 0.5551], ["Ga", 0.1681, 0.837, 0.5535], ["Ga", 0.9974, 0.9984, 0.5541], ["Ga", 0.1678, 0.3327, 0.5449], ["Ga", 0.3369, 0.669, 0.5541], ["Ga", 0.3336, 0.1677, 0.5551], ["Ga", 0.506, 0.5023, 0.554], ["Ga", 0.6697, 0.8386, 0.5524], ["Ga", 0.5009, 0.0043, 0.5545], ["Ga", 0.6658, 0.3337, 0.5551], ["Ga", 0.8347, 0.6679, 0.5541], ["Ga", 0.8339, 0.1681, 0.5555], ["N", 0.1708, 0.6686, 0.5414], ["N", 0.3334, 0.0027, 0.5411], ["N", 0.1664, 0.1645, 0.5412], ["N", 0.3375, 0.5007, 0.5412], ["N", 0.5009, 0.8369, 0.5414], ["N", 0.5003, 0.3349, 0.5416], ["N", 0.6694, 0.6699, 0.5412], ["N", 0.8345, 0.0042, 0.5406], ["N", 0.6701, 0.171, 0.542], ["N", 0.8331, 0.4991, 0.5419], ["N", 0.9984, 0.8334, 0.5411], ["N", 0.0015, 0.3381, 0.5422], ["Ga", 0.1672, 0.667, 0.503], ["Ga", 0.3336, 0.0002, 0.5029], ["Ga", 0.1668, 0.1632, 0.5018], ["Ga", 0.3366, 0.5029, 0.5017], ["Ga", 0.5003, 0.8347, 0.5028], ["Ga", 0.5002, 0.3331, 0.503], ["Ga", 0.6679, 0.6674, 0.5026], ["Ga", 0.8336, 0.0007, 0.5026], ["Ga", 0.6668, 0.1672, 0.5033], ["Ga", 0.8327, 0.4995, 0.5031], ["Ga", 0.9995, 0.8328, 0.5027], ["Ga", 0.9969, 0.3339, 0.5022], ["N", 0.0, 0.5, 0.4902], ["N", 0.1667, 0.8333, 0.4902], ["N", 0.0, 0.0, 0.4902], ["N", 0.1667, 0.3333, 0.4902], ["N", 0.3333, 0.6667, 0.4902], ["N", 0.3333, 0.1667, 0.4902], ["N", 0.5, 0.5, 0.4902], ["N", 0.6667, 0.8333, 0.4902], ["N", 0.5, 0.0, 0.4902], ["N", 0.6667, 0.3333, 0.4902], ["N", 0.8333, 0.6667, 0.4902], ["N", 0.8333, 0.1667, 0.4902], ["Ga", 0.0, 0.5, 0.4515], ["Ga", 0.1667, 0.8333, 0.4515], ["Ga", 0.0, 0.0, 0.4515], ["Ga", 0.1667, 0.3333, 0.4515], ["Ga", 0.3333, 0.6667, 0.4515], ["Ga", 0.3333, 0.1667, 0.4515], ["Ga", 0.5, 0.5, 0.4515], ["Ga", 0.6667, 0.8333, 0.4515], ["Ga", 0.5, 0.0, 0.4515], ["Ga", 0.6667, 0.3333, 0.4515], ["Ga", 0.8333, 0.6667, 0.4515], ["Ga", 0.8333, 0.1667, 0.4515], ["N", 0.1667, 0.6667, 0.4389], ["N", 0.3333, 1.0, 0.4389], ["N", 0.1667, 0.1667, 0.4389], ["N", 0.3333, 0.5, 0.4389], ["N", 0.5, 0.8333, 0.4389], ["N", 0.5, 0.3333, 0.4389], ["N", 0.6667, 0.6667, 0.4389], ["N", 0.8333, 1.0, 0.4389], ["N", 0.6667, 0.1667, 0.4389], ["N", 0.8333, 0.5, 0.4389], ["N", 0.0, 0.8333, 0.4389], ["N", 1.0, 0.3333, 0.4389], ["Ga", 0.1667, 0.6667, 0.4002], ["Ga", 0.3333, 1.0, 0.4002], ["Ga", 0.1667, 0.1667, 0.4002], ["Ga", 0.3333, 0.5, 0.4002], ["Ga", 0.5, 0.8333, 0.4002], ["Ga", 0.5, 0.3333, 0.4002], ["Ga", 0.6667, 0.6667, 0.4002], ["Ga", 0.8333, 1.0, 0.4002], ["Ga", 0.6667, 0.1667, 0.4002], ["Ga", 0.8333, 0.5, 0.4002], ["Ga", 0.0, 0.8333, 0.4002], ["Ga", 1.0, 0.3333, 0.4002], ["N", 0.0, 0.5, 0.3876], ["N", 0.1667, 0.8333, 0.3876], ["N", 0.0, 0.0, 0.3876], ["N", 0.1667, 0.3333, 0.3876], ["N", 0.3333, 0.6667, 0.3876], ["N", 0.3333, 0.1667, 0.3876], ["N", 0.5, 0.5, 0.3876], ["N", 0.6667, 0.8333, 0.3876], ["N", 0.5, 0.0, 0.3876], ["N", 0.6667, 0.3333, 0.3876], ["N", 0.8333, 0.6667, 0.3876], ["N", 0.8333, 0.1667, 0.3876], ["Ga", 0.0, 0.5, 0.3489], ["Ga", 0.1667, 0.8333, 0.3489], ["Ga", 0.0, 0.0, 0.3489], ["Ga", 0.1667, 0.3333, 0.3489], ["Ga", 0.3333, 0.6667, 0.3489], ["Ga", 0.3333, 0.1667, 0.3489], ["Ga", 0.5, 0.5, 0.3489], ["Ga", 0.6667, 0.8333, 0.3489], ["Ga", 0.5, 0.0, 0.3489], ["Ga", 0.6667, 0.3333, 0.3489], ["Ga", 0.8333, 0.6667, 0.3489], ["Ga", 0.8333, 0.1667, 0.3489], ["N", 0.1667, 0.6667, 0.3363], ["N", 0.3333, 1.0, 0.3363], ["N", 0.1667, 0.1667, 0.3363], ["N", 0.3333, 0.5, 0.3363], ["N", 0.5, 0.8333, 0.3363], ["N", 0.5, 0.3333, 0.3363], ["N", 0.6667, 0.6667, 0.3363], ["N", 0.8333, 1.0, 0.3363], ["N", 0.6667, 0.1667, 0.3363], ["N", 0.8333, 0.5, 0.3363], ["N", 0.0, 0.8333, 0.3363], ["N", 1.0, 0.3333, 0.3363], ["H", 0.3333, 1.0, 0.3161], ["H", 0.1667, 0.1667, 0.3161], ["H", 0.3333, 0.5, 0.3161], ["H", 0.5, 0.8333, 0.3161], ["H", 0.6667, 0.6667, 0.3161], ["H", 0.6667, 0.1667, 0.3161], ["H", 0.8333, 0.5, 0.3161], ["H", 0.0, 0.8333, 0.3161], ["H", 1.0, 0.3333, 0.3161], ["Ga", 0.9984, 0.4992, 0.0028], ["Ga", 0.1685, 0.834, 0.998], ["Ga", 0.0038, 0.9998, 0.9986], ["Ga", 0.1624, 0.3292, 0.9975], ["Ga", 0.337, 0.6714, 0.0005], ["Ga", 0.3362, 0.1698, 0.9991], ["Ga", 0.5011, 0.5072, 0.9971], ["Ga", 0.6702, 0.8397, 0.9997], ["Ga", 0.5028, 0.004, 0.9983], ["Ga", 0.6666, 0.3397, 0.0036], ["Ga", 0.8349, 0.6693, 0.0007], ["Ga", 0.8369, 0.1726, 0.0122], ["N", 0.1677, 0.6679, 0.0123], ["N", 0.3355, 0.0013, 0.0117], ["N", 0.1679, 0.1664, 0.0116], ["N", 0.3305, 0.4984, 0.0113], ["N", 0.5042, 0.8405, 0.0128], ["N", 0.4987, 0.3404, 0.0127], ["N", 0.6689, 0.6715, 0.012], ["N", 0.8381, 0.0038, 0.0128], ["N", 0.6671, 0.1709, 0.0139], ["N", 0.8338, 0.5045, 0.0144], ["N", 0.0018, 0.8344, 0.0126], ["N", 0.0058, 0.3374, 0.015], ["Ga", 0.168, 0.6684, 0.0511], ["Ga", 0.333, 0.9998, 0.0505], ["Ga", 0.1669, 0.1668, 0.0504], ["Ga", 0.3333, 0.4994, 0.0502], ["Ga", 0.5006, 0.8346, 0.0511], ["Ga", 0.4981, 0.3347, 0.0512], ["Ga", 0.6664, 0.6662, 0.0508], ["Ga", 0.834, 0.9959, 0.0523], ["Ga", 0.6625, 0.1662, 0.0529], ["Ga", 0.8337, 0.5015, 0.0523], ["Ga", 0.001, 0.8334, 0.0509], ["Ga", 0.0053, 0.3376, 0.0532], ["N", 0.0, 0.5, 0.0639], ["N", 0.1667, 0.8333, 0.0639], ["N", 0.0, 0.0, 0.0639], ["N", 0.1667, 0.3333, 0.0639], ["N", 0.3333, 0.6667, 0.0639], ["N", 0.3333, 0.1667, 0.0639], ["N", 0.5, 0.5, 0.0639], ["N", 0.6667, 0.8333, 0.0639], ["N", 0.5, 0.0, 0.0639], ["N", 0.6667, 0.3333, 0.0639], ["N", 0.8333, 0.6667, 0.0639], ["N", 0.8333, 0.1667, 0.0639], ["Ga", 0.0, 0.5, 0.1026], ["Ga", 0.1667, 0.8333, 0.1026], ["Ga", 0.0, 0.0, 0.1026], ["Ga", 0.1667, 0.3333, 0.1026], ["Ga", 0.3333, 0.6667, 0.1026], ["Ga", 0.3333, 0.1667, 0.1026], ["Ga", 0.5, 0.5, 0.1026], ["Ga", 0.6667, 0.8333, 0.1026], ["Ga", 0.5, 0.0, 0.1026], ["Ga", 0.6667, 0.3333, 0.1026], ["Ga", 0.8333, 0.6667, 0.1026], ["Ga", 0.8333, 0.1667, 0.1026], ["N", 0.1667, 0.6667, 0.1152], ["N", 0.3333, 1.0, 0.1152], ["N", 0.1667, 0.1667, 0.1152], ["N", 0.3333, 0.5, 0.1152], ["N", 0.5, 0.8333, 0.1152], ["N", 0.5, 0.3333, 0.1152], ["N", 0.6667, 0.6667, 0.1152], ["N", 0.8333, 1.0, 0.1152], ["N", 0.6667, 0.1667, 0.1152], ["N", 0.8333, 0.5, 0.1152], ["N", 0.0, 0.8333, 0.1152], ["N", 1.0, 0.3333, 0.1152], ["Ga", 0.1667, 0.6667, 0.1539], ["Ga", 0.3333, 1.0, 0.1539], ["Ga", 0.1667, 0.1667, 0.1539], ["Ga", 0.3333, 0.5, 0.1539], ["Ga", 0.5, 0.8333, 0.1539], ["Ga", 0.5, 0.3333, 0.1539], ["Ga", 0.6667, 0.6667, 0.1539], ["Ga", 0.8333, 1.0, 0.1539], ["Ga", 0.6667, 0.1667, 0.1539], ["Ga", 0.8333, 0.5, 0.1539], ["Ga", 0.0, 0.8333, 0.1539], ["Ga", 1.0, 0.3333, 0.1539], ["N", 0.0, 0.5, 0.1665], ["N", 0.1667, 0.8333, 0.1665], ["N", 0.0, 0.0, 0.1665], ["N", 0.1667, 0.3333, 0.1665], ["N", 0.3333, 0.6667, 0.1665], ["N", 0.3333, 0.1667, 0.1665], ["N", 0.5, 0.5, 0.1665], ["N", 0.6667, 0.8333, 0.1665], ["N", 0.5, 0.0, 0.1665], ["N", 0.6667, 0.3333, 0.1665], ["N", 0.8333, 0.6667, 0.1665], ["N", 0.8333, 0.1667, 0.1665], ["Ga", 0.0, 0.5, 0.2052], ["Ga", 0.1667, 0.8333, 0.2052], ["Ga", 0.0, 0.0, 0.2052], ["Ga", 0.1667, 0.3333, 0.2052], ["Ga", 0.3333, 0.6667, 0.2052], ["Ga", 0.3333, 0.1667, 0.2052], ["Ga", 0.5, 0.5, 0.2052], ["Ga", 0.6667, 0.8333, 0.2052], ["Ga", 0.5, 0.0, 0.2052], ["Ga", 0.6667, 0.3333, 0.2052], ["Ga", 0.8333, 0.6667, 0.2052], ["Ga", 0.8333, 0.1667, 0.2052], ["N", 0.1667, 0.6667, 0.2178], ["N", 0.3333, 1.0, 0.2178], ["N", 0.1667, 0.1667, 0.2178], ["N", 0.3333, 0.5, 0.2178], ["N", 0.5, 0.8333, 0.2178], ["N", 0.5, 0.3333, 0.2178], ["N", 0.6667, 0.6667, 0.2178], ["N", 0.8333, 1.0, 0.2178], ["N", 0.6667, 0.1667, 0.2178], ["N", 0.8333, 0.5, 0.2178], ["N", 0.0, 0.8333, 0.2178], ["N", 1.0, 0.3333, 0.2178], ["H", 0.3333, 1.0, 0.2379], ["H", 0.1667, 0.1667, 0.2379], ["H", 0.3333, 0.5, 0.2379], ["H", 0.5, 0.8333, 0.2379], ["H", 0.6667, 0.6667, 0.2379], ["H", 0.6667, 0.1667, 0.2379], ["H", 0.8333, 0.5, 0.2379], ["H", 0.0, 0.8333, 0.2379], ["H", 1.0, 0.3333, 0.2379], ["Ba", 0.7275, 0.1522, 0.7733], ["Al", 0.5225, 0.2003, 0.9522], ["O", 0.4235, 0.8132, 0.6712], ["O", 0.2531, 0.0746, 0.7213], ["O", 0.633, 0.3345, 0.5924], ["O", 0.0948, 0.3424, 0.7745], ["Ba", 0.0727, 0.5483, 0.7589], ["O", 0.6671, 0.8567, 0.9634], ["O", 0.715, 0.64, 0.8764], ["O", 0.0369, 0.7646, 0.8361], ["O", 0.338, 0.1725, 0.591], ["O", 0.3679, 0.1879, 0.9633], ["Ba", 0.7821, 0.4959, 0.8294], ["Al", 0.9979, 0.821, 0.9503], ["Ba", 0.3986, 0.115, 0.8161], ["O", 0.644, 0.2746, 0.8058], ["O", 0.6081, 0.5979, 0.8212], ["Ba", 0.3312, 0.8236, 0.6229], ["Al", 0.6228, 0.679, 0.8519], ["Al", 0.4849, 0.1665, 0.6043], ["O", 0.9521, 0.4528, 0.9681], ["Al", 0.4002, 0.119, 0.7416], ["O", 0.4038, 0.9601, 0.7476], ["Ba", 0.1224, 0.3527, 0.8675], ["O", 0.8092, 0.1948, 0.7212], ["O", 0.0204, 0.1139, 0.7142], ["Al", 0.8327, 0.9999, 0.6027], ["Ba", 0.3734, 0.4917, 0.7947], ["Al", 0.4002, 0.6461, 0.6625], ["O", 0.2163, 0.8307, 0.7915], ["Ba", 0.7001, 0.8355, 0.7945], ["O", 0.7307, 0.9245, 0.697], ["Al", 0.1215, 0.0522, 0.6977], ["Ba", 0.159, 0.5237, 0.9382], ["O", 0.7218, 0.129, 0.9074], ["O", 0.3836, 0.208, 0.769], ["O", 0.0169, 0.1164, 0.8886], ["Ba", 0.9436, 0.5596, 0.6768], ["O", 0.4234, 0.9767, 0.861], ["Ba", 0.179, 0.1661, 0.9285], ["O", 0.8048, 0.9732, 0.7514], ["O", 0.7232, 0.8653, 0.8492], ["O", 0.9905, 0.8294, 0.9164], ["O", 0.9812, 0.9993, 0.5897], ["Al", 0.7351, 0.2998, 0.7131], ["O", 0.8875, 0.1515, 0.813], ["O", 0.9945, 0.9064, 0.7915], ["O", 0.6743, 0.842, 0.5897], ["O", 0.6789, 0.517, 0.64], ["O", 0.8257, 0.4693, 0.7271], ["Al", 0.3749, 0.8583, 0.7767], ["Al", 0.8283, 0.4844, 0.9539], ["O", 0.1113, 0.2957, 0.9629], ["Al", 0.0514, 0.3045, 0.8082], ["O", 0.5101, 0.7235, 0.9169], ["O", 0.449, 0.1187, 0.6373], ["Al", 0.0412, 0.781, 0.8009], ["Ba", 0.6851, 0.0988, 0.8473], ["Ba", 0.8159, 0.1266, 0.9505], ["O", 0.0909, 0.4612, 0.8247], ["Ba", 0.9985, 0.0021, 0.8396], ["Ba", 0.2852, 0.7399, 0.8375], ["Ba", 0.1423, 0.0148, 0.6288], ["O", 0.8428, 0.9973, 0.6364], ["Al", 0.6728, 0.5019, 0.6066], ["O", 0.3612, 0.6951, 0.7711], ["Ba", 0.7726, 0.7777, 0.6618], ["O", 0.5439, 0.5375, 0.5908], ["Al", 0.7137, 0.2837, 0.9025], ["Al", 0.528, 0.6828, 0.6026], ["O", 0.5121, 0.9501, 0.7996], ["Al", 0.3805, 0.616, 0.893], ["Ba", 0.4951, 0.3205, 0.6714], ["O", 0.2057, 0.1664, 0.671], ["O", 0.543, 0.2302, 0.918], ["Ba", 0.1215, 0.3916, 0.6119], ["O", 0.1488, 0.8251, 0.9623], ["O", 0.6653, 0.3534, 0.9666], ["O", 0.8338, 0.6361, 0.5911], ["O", 0.3653, 0.6524, 0.5895], ["O", 0.3622, 0.6954, 0.9647], ["O", 0.8539, 0.6526, 0.9631], ["Ba", 0.1689, 0.3862, 0.6956], ["O", 0.4978, 0.0272, 0.59], ["O", 0.541, 0.0591, 0.9631], ["Ba", 0.644, 0.4319, 0.7638], ["O", 0.176, 0.2577, 0.8215], ["O", 0.9175, 0.6293, 0.7837], ["O", 0.826, 0.4436, 0.9209], ["O", 0.0162, 0.5274, 0.5916], ["O", 0.0427, 0.7238, 0.6363], ["O", 0.6259, 0.6441, 0.7559], ["Ba", 0.2631, 0.848, 0.7011], ["Ba", 0.67, 0.0611, 0.6616], ["O", 0.2414, 0.653, 0.8914], ["O", 0.436, 0.559, 0.6877], ["Ba", 0.1131, 0.1281, 0.7641], ["O", 0.7317, 0.3082, 0.6787], ["O", 0.1436, 0.8222, 0.5889], ["O", 0.4487, 0.6303, 0.8616], ["O", 0.1444, 0.5971, 0.7103], ["O", 0.5213, 0.699, 0.6359], ["O", 0.9836, 0.9657, 0.9628], ["Ba", 0.4208, 0.9366, 0.9078], ["Al", 0.5155, 0.7081, 0.9516], ["O", 0.8504, 0.1593, 0.5911], ["Ba", 0.7974, 0.8917, 0.9002], ["Ba", 0.9681, 0.6536, 0.884], ["Ba", 0.5155, 0.7439, 0.7259], ["O", 0.5615, 0.229, 0.7256], ["O", 0.3111, 0.4428, 0.9055], ["Ba", 0.5642, 0.4821, 0.914], ["Ba", 0.8823, 0.7705, 0.7424], ["Al", 0.0029, 0.6731, 0.6038], ["O", 0.5159, 0.5539, 0.9617], ["Al", 0.8397, 0.0516, 0.7199], ["O", 0.2254, 0.5309, 0.6505], ["O", 0.7515, 0.3446, 0.8706], ["O", 0.0229, 0.8677, 0.6922]]}, "structure_after_r2scan": {"lattice_angstrom": [[9.567, 5.524, 0.0], [-9.567, 5.524, 0.0], [0.0, 0.0, 50.638]], "sites_fractional": [["Ga", 0.0019, 0.5037, 0.5549], ["Ga", 0.1675, 0.834, 0.5539], ["Ga", 0.9965, 0.9951, 0.5546], ["Ga", 0.1673, 0.3306, 0.5454], ["Ga", 0.3367, 0.6671, 0.5543], ["Ga", 0.3329, 0.1644, 0.5553], ["Ga", 0.5053, 0.4991, 0.5543], ["Ga", 0.669, 0.8357, 0.5528], ["Ga", 0.4997, 0.0008, 0.5546], ["Ga", 0.6647, 0.3302, 0.5554], ["Ga", 0.8338, 0.6648, 0.5545], ["Ga", 0.8324, 0.1637, 0.5558], ["N", 0.1705, 0.6659, 0.5413], ["N", 0.3325, 0.9998, 0.541], ["N", 0.1656, 0.1621, 0.5413], ["N", 0.3374, 0.4984, 0.5412], ["N", 0.501, 0.8346, 0.5413], ["N", 0.4998, 0.3323, 0.5415], ["N", 0.6689, 0.6672, 0.5413], ["N", 0.8339, 0.0008, 0.5406], ["N", 0.6695, 0.1682, 0.542], ["N", 0.832, 0.4963, 0.5418], ["N", 0.9977, 0.8305, 0.5412], ["N", 0.0001, 0.3344, 0.542], ["Ga", 0.1673, 0.667, 0.5031], ["Ga", 0.3333, 0.9996, 0.5031], ["Ga", 0.1667, 0.1628, 0.5022], ["Ga", 0.3366, 0.5026, 0.502], ["Ga", 0.5004, 0.8345, 0.503], ["Ga", 0.5002, 0.333, 0.5032], ["Ga", 0.668, 0.6673, 0.5029], ["Ga", 0.8334, 0.0003, 0.5028], ["Ga", 0.6668, 0.167, 0.5035], ["Ga", 0.8324, 0.4992, 0.5033], ["Ga", 0.9993, 0.8324, 0.5031], ["Ga", 0.9967, 0.3334, 0.5025], ["N", 0.0, 0.5, 0.4902], ["N", 0.1667, 0.8333, 0.4902], ["N", 0.0, 0.0, 0.4902], ["N", 0.1667, 0.3333, 0.4902], ["N", 0.3333, 0.6667, 0.4902], ["N", 0.3333, 0.1667, 0.4902], ["N", 0.5, 0.5, 0.4902], ["N", 0.6667, 0.8333, 0.4902], ["N", 0.5, 0.0, 0.4902], ["N", 0.6667, 0.3333, 0.4902], ["N", 0.8333, 0.6667, 0.4902], ["N", 0.8333, 0.1667, 0.4902], ["Ga", 0.0, 0.5, 0.4515], ["Ga", 0.1667, 0.8333, 0.4515], ["Ga", 0.0, 0.0, 0.4515], ["Ga", 0.1667, 0.3333, 0.4515], ["Ga", 0.3333, 0.6667, 0.4515], ["Ga", 0.3333, 0.1667, 0.4515], ["Ga", 0.5, 0.5, 0.4515], ["Ga", 0.6667, 0.8333, 0.4515], ["Ga", 0.5, 0.0, 0.4515], ["Ga", 0.6667, 0.3333, 0.4515], ["Ga", 0.8333, 0.6667, 0.4515], ["Ga", 0.8333, 0.1667, 0.4515], ["N", 0.1667, 0.6667, 0.4389], ["N", 0.3333, 1.0, 0.4389], ["N", 0.1667, 0.1667, 0.4389], ["N", 0.3333, 0.5, 0.4389], ["N", 0.5, 0.8333, 0.4389], ["N", 0.5, 0.3333, 0.4389], ["N", 0.6667, 0.6667, 0.4389], ["N", 0.8333, 1.0, 0.4389], ["N", 0.6667, 0.1667, 0.4389], ["N", 0.8333, 0.5, 0.4389], ["N", 0.0, 0.8333, 0.4389], ["N", 1.0, 0.3333, 0.4389], ["Ga", 0.1667, 0.6667, 0.4002], ["Ga", 0.3333, 1.0, 0.4002], ["Ga", 0.1667, 0.1667, 0.4002], ["Ga", 0.3333, 0.5, 0.4002], ["Ga", 0.5, 0.8333, 0.4002], ["Ga", 0.5, 0.3333, 0.4002], ["Ga", 0.6667, 0.6667, 0.4002], ["Ga", 0.8333, 1.0, 0.4002], ["Ga", 0.6667, 0.1667, 0.4002], ["Ga", 0.8333, 0.5, 0.4002], ["Ga", 0.0, 0.8333, 0.4002], ["Ga", 1.0, 0.3333, 0.4002], ["N", 0.0, 0.5, 0.3876], ["N", 0.1667, 0.8333, 0.3876], ["N", 0.0, 0.0, 0.3876], ["N", 0.1667, 0.3333, 0.3876], ["N", 0.3333, 0.6667, 0.3876], ["N", 0.3333, 0.1667, 0.3876], ["N", 0.5, 0.5, 0.3876], ["N", 0.6667, 0.8333, 0.3876], ["N", 0.5, 0.0, 0.3876], ["N", 0.6667, 0.3333, 0.3876], ["N", 0.8333, 0.6667, 0.3876], ["N", 0.8333, 0.1667, 0.3876], ["Ga", 0.0, 0.5, 0.3489], ["Ga", 0.1667, 0.8333, 0.3489], ["Ga", 0.0, 0.0, 0.3489], ["Ga", 0.1667, 0.3333, 0.3489], ["Ga", 0.3333, 0.6667, 0.3489], ["Ga", 0.3333, 0.1667, 0.3489], ["Ga", 0.5, 0.5, 0.3489], ["Ga", 0.6667, 0.8333, 0.3489], ["Ga", 0.5, 0.0, 0.3489], ["Ga", 0.6667, 0.3333, 0.3489], ["Ga", 0.8333, 0.6667, 0.3489], ["Ga", 0.8333, 0.1667, 0.3489], ["N", 0.1667, 0.6667, 0.3363], ["N", 0.3333, 1.0, 0.3363], ["N", 0.1667, 0.1667, 0.3363], ["N", 0.3333, 0.5, 0.3363], ["N", 0.5, 0.8333, 0.3363], ["N", 0.5, 0.3333, 0.3363], ["N", 0.6667, 0.6667, 0.3363], ["N", 0.8333, 1.0, 0.3363], ["N", 0.6667, 0.1667, 0.3363], ["N", 0.8333, 0.5, 0.3363], ["N", 0.0, 0.8333, 0.3363], ["N", 1.0, 0.3333, 0.3363], ["H", 0.3333, 1.0, 0.3161], ["H", 0.1667, 0.1667, 0.3161], ["H", 0.3333, 0.5, 0.3161], ["H", 0.5, 0.8333, 0.3161], ["H", 0.6667, 0.6667, 0.3161], ["H", 0.6667, 0.1667, 0.3161], ["H", 0.8333, 0.5, 0.3161], ["H", 0.0, 0.8333, 0.3161], ["H", 1.0, 0.3333, 0.3161], ["Ga", 0.9966, 0.4975, 0.0024], ["Ga", 0.1671, 0.8324, 0.998], ["Ga", 0.0022, 0.9977, 0.9984], ["Ga", 0.1612, 0.3262, 0.9972], ["Ga", 0.3347, 0.6694, 0.0004], ["Ga", 0.3347, 0.1672, 0.9984], ["Ga", 0.4986, 0.5041, 0.9972], ["Ga", 0.6672, 0.8355, 0.9988], ["Ga", 0.501, 0.0013, 0.9981], ["Ga", 0.6648, 0.3379, 0.003], ["Ga", 0.8337, 0.667, 0.0001], ["Ga", 0.8355, 0.1714, 0.0111], ["N", 0.1659, 0.6661, 0.0124], ["N", 0.3344, 0.9995, 0.0117], ["N", 0.1671, 0.1639, 0.0116], ["N", 0.3289, 0.4966, 0.0114], ["N", 0.503, 0.8384, 0.0127], ["N", 0.4971, 0.3379, 0.0126], ["N", 0.6678, 0.6693, 0.0118], ["N", 0.8352, 0.0012, 0.0124], ["N", 0.6657, 0.1695, 0.0139], ["N", 0.8317, 0.5023, 0.0142], ["N", 1.0, 0.8321, 0.0127], ["N", 0.0047, 0.3358, 0.0148], ["Ga", 0.1676, 0.6681, 0.0509], ["Ga", 0.3329, 0.9997, 0.0502], ["Ga", 0.1671, 0.1665, 0.0502], ["Ga", 0.3328, 0.499, 0.0501], ["Ga", 0.5004, 0.8344, 0.0509], ["Ga", 0.4978, 0.3344, 0.0509], ["Ga", 0.6663, 0.666, 0.0505], ["Ga", 0.8337, 0.9958, 0.0518], ["Ga", 0.6627, 0.1663, 0.0526], ["Ga", 0.8333, 0.5012, 0.0521], ["Ga", 0.0005, 0.8328, 0.0508], ["Ga", 0.0048, 0.337, 0.0529], ["N", 0.0, 0.5, 0.0639], ["N", 0.1667, 0.8333, 0.0639], ["N", 0.0, 0.0, 0.0639], ["N", 0.1667, 0.3333, 0.0639], ["N", 0.3333, 0.6667, 0.0639], ["N", 0.3333, 0.1667, 0.0639], ["N", 0.5, 0.5, 0.0639], ["N", 0.6667, 0.8333, 0.0639], ["N", 0.5, 0.0, 0.0639], ["N", 0.6667, 0.3333, 0.0639], ["N", 0.8333, 0.6667, 0.0639], ["N", 0.8333, 0.1667, 0.0639], ["Ga", 0.0, 0.5, 0.1026], ["Ga", 0.1667, 0.8333, 0.1026], ["Ga", 0.0, 0.0, 0.1026], ["Ga", 0.1667, 0.3333, 0.1026], ["Ga", 0.3333, 0.6667, 0.1026], ["Ga", 0.3333, 0.1667, 0.1026], ["Ga", 0.5, 0.5, 0.1026], ["Ga", 0.6667, 0.8333, 0.1026], ["Ga", 0.5, 0.0, 0.1026], ["Ga", 0.6667, 0.3333, 0.1026], ["Ga", 0.8333, 0.6667, 0.1026], ["Ga", 0.8333, 0.1667, 0.1026], ["N", 0.1667, 0.6667, 0.1152], ["N", 0.3333, 1.0, 0.1152], ["N", 0.1667, 0.1667, 0.1152], ["N", 0.3333, 0.5, 0.1152], ["N", 0.5, 0.8333, 0.1152], ["N", 0.5, 0.3333, 0.1152], ["N", 0.6667, 0.6667, 0.1152], ["N", 0.8333, 1.0, 0.1152], ["N", 0.6667, 0.1667, 0.1152], ["N", 0.8333, 0.5, 0.1152], ["N", 0.0, 0.8333, 0.1152], ["N", 1.0, 0.3333, 0.1152], ["Ga", 0.1667, 0.6667, 0.1539], ["Ga", 0.3333, 1.0, 0.1539], ["Ga", 0.1667, 0.1667, 0.1539], ["Ga", 0.3333, 0.5, 0.1539], ["Ga", 0.5, 0.8333, 0.1539], ["Ga", 0.5, 0.3333, 0.1539], ["Ga", 0.6667, 0.6667, 0.1539], ["Ga", 0.8333, 1.0, 0.1539], ["Ga", 0.6667, 0.1667, 0.1539], ["Ga", 0.8333, 0.5, 0.1539], ["Ga", 0.0, 0.8333, 0.1539], ["Ga", 1.0, 0.3333, 0.1539], ["N", 0.0, 0.5, 0.1665], ["N", 0.1667, 0.8333, 0.1665], ["N", 0.0, 0.0, 0.1665], ["N", 0.1667, 0.3333, 0.1665], ["N", 0.3333, 0.6667, 0.1665], ["N", 0.3333, 0.1667, 0.1665], ["N", 0.5, 0.5, 0.1665], ["N", 0.6667, 0.8333, 0.1665], ["N", 0.5, 0.0, 0.1665], ["N", 0.6667, 0.3333, 0.1665], ["N", 0.8333, 0.6667, 0.1665], ["N", 0.8333, 0.1667, 0.1665], ["Ga", 0.0, 0.5, 0.2052], ["Ga", 0.1667, 0.8333, 0.2052], ["Ga", 0.0, 0.0, 0.2052], ["Ga", 0.1667, 0.3333, 0.2052], ["Ga", 0.3333, 0.6667, 0.2052], ["Ga", 0.3333, 0.1667, 0.2052], ["Ga", 0.5, 0.5, 0.2052], ["Ga", 0.6667, 0.8333, 0.2052], ["Ga", 0.5, 0.0, 0.2052], ["Ga", 0.6667, 0.3333, 0.2052], ["Ga", 0.8333, 0.6667, 0.2052], ["Ga", 0.8333, 0.1667, 0.2052], ["N", 0.1667, 0.6667, 0.2178], ["N", 0.3333, 1.0, 0.2178], ["N", 0.1667, 0.1667, 0.2178], ["N", 0.3333, 0.5, 0.2178], ["N", 0.5, 0.8333, 0.2178], ["N", 0.5, 0.3333, 0.2178], ["N", 0.6667, 0.6667, 0.2178], ["N", 0.8333, 1.0, 0.2178], ["N", 0.6667, 0.1667, 0.2178], ["N", 0.8333, 0.5, 0.2178], ["N", 0.0, 0.8333, 0.2178], ["N", 1.0, 0.3333, 0.2178], ["H", 0.3333, 1.0, 0.2379], ["H", 0.1667, 0.1667, 0.2379], ["H", 0.3333, 0.5, 0.2379], ["H", 0.5, 0.8333, 0.2379], ["H", 0.6667, 0.6667, 0.2379], ["H", 0.6667, 0.1667, 0.2379], ["H", 0.8333, 0.5, 0.2379], ["H", 0.0, 0.8333, 0.2379], ["H", 1.0, 0.3333, 0.2379], ["Ba", 0.7391, 0.1415, 0.7742], ["Al", 0.521, 0.194, 0.9515], ["O", 0.4143, 0.7929, 0.6721], ["O", 0.24, 0.0423, 0.7217], ["O", 0.6291, 0.3262, 0.5923], ["O", 0.0278, 0.2934, 0.7762], ["Ba", 0.0635, 0.5235, 0.7587], ["O", 0.6591, 0.8466, 0.9625], ["O", 0.7047, 0.6224, 0.8794], ["O", 0.0279, 0.7406, 0.8362], ["O", 0.3351, 0.1664, 0.591], ["O", 0.3658, 0.1817, 0.9626], ["Ba", 0.7758, 0.4743, 0.8287], ["Al", 0.9966, 0.8194, 0.95], ["Ba", 0.3825, 0.0981, 0.8136], ["O", 0.6347, 0.2529, 0.8059], ["O", 0.6109, 0.5789, 0.8238], ["Ba", 0.3284, 0.8152, 0.6246], ["Al", 0.6232, 0.6657, 0.8536], ["Al", 0.4793, 0.1566, 0.6047], ["O", 0.9492, 0.4494, 0.968], ["Al", 0.3931, 0.0928, 0.7405], ["O", 0.3996, 0.9368, 0.7479], ["Ba", 0.0279, 0.3276, 0.871], ["O", 0.7881, 0.1596, 0.7205], ["O", 0.013, 0.0921, 0.7142], ["Al", 0.831, 0.9932, 0.6036], ["Ba", 0.3673, 0.4861, 0.8035], ["Al", 0.3961, 0.6289, 0.6628], ["O", 0.2121, 0.8178, 0.7922], ["Ba", 0.7017, 0.8099, 0.7946], ["O", 0.725, 0.8926, 0.699], ["Al", 0.1141, 0.0294, 0.698], ["Ba", 0.1562, 0.5136, 0.9378], ["O", 0.7171, 0.1159, 0.908], ["O", 0.381, 0.1847, 0.7675], ["O", 0.9974, 0.1058, 0.8911], ["Ba", 0.9353, 0.5376, 0.6767], ["O", 0.4029, 0.9613, 0.8634], ["Ba", 0.1742, 0.1576, 0.9257], ["O", 0.8062, 0.9581, 0.7532], ["O", 0.7273, 0.85, 0.8504], ["O", 0.9936, 0.8321, 0.9163], ["O", 0.9783, 0.992, 0.59], ["Al", 0.7246, 0.274, 0.7127], ["O", 0.9005, 0.1565, 0.8255], ["O", 0.987, 0.8898, 0.7929], ["O", 0.6728, 0.8368, 0.59], ["O", 0.676, 0.5033, 0.6402], ["O", 0.8141, 0.4404, 0.7277], ["Al", 0.3695, 0.8368, 0.7775], ["Al", 0.8254, 0.4792, 0.9531], ["O", 0.108, 0.2888, 0.9629], ["Al", 0.054, 0.2828, 0.8101], ["O", 0.4876, 0.6994, 0.9164], ["O", 0.4368, 0.1026, 0.6371], ["Al", 0.0347, 0.7641, 0.8013], ["Ba", 0.6565, 0.0619, 0.8458], ["Ba", 0.8202, 0.1186, 0.9497], ["O", 0.1297, 0.446, 0.8263], ["Ba", 0.0054, 0.9967, 0.8414], ["Ba", 0.2729, 0.727, 0.8381], ["Ba", 0.1351, 0.9998, 0.6304], ["O", 0.8406, 0.9871, 0.6372], ["Al", 0.67, 0.4931, 0.6069], ["O", 0.3472, 0.6698, 0.7717], ["Ba", 0.7693, 0.7591, 0.6626], ["O", 0.5434, 0.5324, 0.5909], ["Al", 0.7115, 0.2712, 0.9022], ["Al", 0.5264, 0.6772, 0.6031], ["O", 0.5061, 0.9241, 0.8009], ["Al", 0.3597, 0.5911, 0.8909], ["Ba", 0.4899, 0.3019, 0.6722], ["O", 0.2009, 0.1478, 0.672], ["O", 0.5416, 0.2214, 0.9172], ["Ba", 0.1164, 0.3814, 0.6122], ["O", 0.1462, 0.8225, 0.9625], ["O", 0.6615, 0.3501, 0.966], ["O", 0.8312, 0.6282, 0.5912], ["O", 0.3659, 0.6494, 0.5894], ["O", 0.356, 0.6909, 0.9647], ["O", 0.8529, 0.6489, 0.9626], ["Ba", 0.1618, 0.36, 0.6944], ["O", 0.4936, 0.0194, 0.5898], ["O", 0.5413, 0.0555, 0.9633], ["Ba", 0.6301, 0.4076, 0.7631], ["O", 0.179, 0.2245, 0.8138], ["O", 0.9143, 0.6115, 0.784], ["O", 0.8233, 0.4323, 0.9205], ["O", 0.0128, 0.5183, 0.5911], ["O", 0.0419, 0.7094, 0.6364], ["O", 0.6302, 0.6295, 0.7561], ["Ba", 0.2495, 0.8177, 0.7025], ["Ba", 0.6625, 0.0347, 0.6651], ["O", 0.2235, 0.633, 0.8904], ["O", 0.431, 0.5375, 0.6871], ["Ba", 0.1105, 0.113, 0.7646], ["O", 0.7308, 0.2887, 0.6782], ["O", 0.1401, 0.8133, 0.589], ["O", 0.4487, 0.6237, 0.8611], ["O", 0.1309, 0.5643, 0.7097], ["O", 0.5192, 0.691, 0.6363], ["O", 0.9792, 0.9612, 0.9629], ["Ba", 0.4069, 0.9177, 0.9089], ["Al", 0.5056, 0.6981, 0.951], ["O", 0.8496, 0.1521, 0.5911], ["Ba", 0.7841, 0.8784, 0.901], ["Ba", 0.9588, 0.6478, 0.8842], ["Ba", 0.5048, 0.7156, 0.7271], ["O", 0.5465, 0.2041, 0.7225], ["O", 0.2872, 0.4198, 0.9036], ["Ba", 0.5415, 0.4634, 0.9139], ["Ba", 0.8809, 0.7534, 0.742], ["Al", 0.0008, 0.6633, 0.604], ["O", 0.507, 0.5455, 0.9618], ["Al", 0.8327, 0.0263, 0.721], ["O", 0.2231, 0.5152, 0.6499], ["O", 0.7726, 0.3297, 0.8706], ["O", 0.0157, 0.8471, 0.6908]]}, "definitions": "The barrier for holes is the channel's valence edge less the insulator's, and that for electrons is the insulator's conduction edge less the channel's. By our own rule, the glass's valence edge passes over one filled level for every 20 anions, which in oxides usually puts it 0.2 to 0.7 eV under the highest, and with nitrogen can put it further. Its conduction edge passes over up to as many empty levels that are spread over fewer than ten atoms.", "notes_on_the_results": {"known_limit": "Against 12 measured cases on GaN and SiC, ten of this method's conduction edges were within about 0.8 eV, as often high as low. MgO's was about 3 eV too low, and that of an oxide of Al and Ti 1.5 eV too high. So a change in the barrier for electrons between insulators was no better than predicting none. "}, "run_times": ["r²SCAN and HSE06 on the channel's crystal (4 atoms): 11 s on 16 vCPUs (Intel Xeon).", "melt, quench and vibrations of the glass with PET-MAD, 6 runs (99 atoms): 1,309 to 2,111 s each on 4 vCPUs (AMD EPYC).", "r²SCAN relaxation of the glass in the DFT code, 6 runs (99 atoms): 98 to 584 s each on 16 vCPUs (AMD EPYC).", "levels of the glass in the DFT code, once with HSE06 and twice with dielectric-dependent PBE0, 6 runs (99 atoms): 202 to 371 s each on 16 vCPUs (AMD EPYC).", "melt and quench of the insulator on the channel with PET-MAD, 10 runs (287 atoms): 1,217 to 4,203 s each on 16 vCPUs (AMD EPYC).", "r²SCAN relaxation of the stack in the DFT code, 10 runs (377 atoms): 624 to 1,492 s each on 16 vCPUs (AMD EPYC, Intel Xeon)."]}